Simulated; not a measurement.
{"formula": "Sr2ZnMoO6", "space_group": "I4/m", "property": "point defect", "of": {"defect": "N on O's site", "site": ["O", "4e", 0, 0, 0.2607]}, "method": {"name": "r²SCAN supercell at one k-point, searched from several starting structures in PBEsol, corrected for its size, and set against HSE06's band edges", "program": "VASP 6.6.1, with our DFT code for the band edges and the permittivity, and pydefect 0.10.1 for the correction", "known_error": "Twenty-four acceptors' levels were 0.26 eV from measured ones on average, and mostly too deep; formation energies were 0.5 eV off for Schottky and Frenkel pairs, nearly all in halides, and a like calculation of neutral oxygen vacancies was 0.8 eV off."}, "notes": ["Only the nearest neighbours are listed, so longer bonds may be left out. In such a compound of Mo, HSE06's gap may be too wide as well as too narrow, and the levels' depths err with it. The edges' error also passes into the formation energies of charged states, and of those with a shallow or localised carrier.", "The remaining notes are on the crystal's structure and ground state.", "The gap in r²SCAN is typically 20 to 30% too narrow, by our tests."], "caution": "Some of these results are doubtful; see the notes after them.", "values": {"host_band_gap_eV": 3.64, "stable_charges": null, "transition_levels": [{"charges": "+3/+2", "above_valence_band_eV": 1.19, "below_conduction_band_eV": 2.45}, {"charges": "+2/+1", "above_valence_band_eV": null, "below_conduction_band_eV": null}, {"charges": "+1/-1", "above_valence_band_eV": null, "below_conduction_band_eV": null}], "formation_energy_with_fermi_level_at_valence_band_top_eV": {"+3": -2.09, "+2": -0.9, "+1": null, "-1": 4.01}, "formation_energy_with_fermi_level_in_mid_gap_eV": null, "growth_for_these_energies": {"favours_the_defect": "most", "chemical_potentials_from_elements_at_0_K_eV": {"N": -1.03, "O": -3.26}, "in_equilibrium_with": ["N₂ gas at 1000 K and 1 bar", "solid ZnO from the Materials Project", "solid Sr₃MoO₆ (structure by analogy)", "solid SrMoO₄ from the Materials Project", "solid Sr₄Zn₅₁ from the Materials Project"]}, "unpaired_electrons": {"+3": 0, "+2": 1, "+1": 0, "-1": 0}}, "structure": {"cell": {"a": 5.562, "c": 8.019}, "sites": [["Sr", "4d", 0, 0.5, 0.25], ["Zn", "2a", 0, 0, 0], ["Mo", "2b", 0, 0, 0.5], ["O", "4e", 0, 0, 0.2607], ["O", "8h", 0.2189, 0.302, 0]], "relaxed_in": "r²SCAN", "starting_structure": "a measured one from the Crystallography Open Database"}, "ground_state": {"method": "r²SCAN", "program": "our DFT code", "energy_above_hull_meV_per_atom": 3, "magnetic_order": "none"}, "notes_on_the_results": {"notes": ["Charges from +3 to −1 were calculated, in a supercell of 60 atoms whose images lie 9.7 Å apart. There, at one mean-value k-point, away from Γ, VASP relaxed 19 defect structures with PBEsol, and then, with r²SCAN, the best at each charge that the defect held. A relaxation stops, often at its first step in the second functional, once it is predicted to gain under 4 meV more in the first or 8 meV in the second, and that gain is counted. One that runs out of steps may have up to 50 meV left. The size correction (after Kumagai and Oba) uses a static permittivity of 30 to 37 by axis. Of two sites it is on the one that is lowest at a charge of −1, by 0.08 eV in PBEsol. Its other charges were started only there, and on another site its levels may differ.", "Aligned by the mean electrostatic potential, HSE06's valence-band top lies 0.89 eV below r²SCAN's, and its conduction-band bottom 0.24 eV above r²SCAN's, whose gap is 2.52 eV with the supercell's settings. Unless it is said below, a deep level stays put while those edges move, so its depth changes by that edge's shift.", "At a charge of −1, it has 1 Mo at 1.77 Å and 1 Zn at 2.03 Å, where O had 1 Mo at 1.92 Å and 1 Zn at 2.09 Å. At a charge of +2, with one unpaired electron and 61% of the atoms' spin on one N, it has 1 O at 1.36 Å and 1 Zn at 2.07 Å, where O had 1 Mo at 1.92 Å and 1 Zn at 2.09 Å (of which 1 Mo is now 2.18 Å away), and one O atom has moved 1.6 Å towards the defect's site. At a charge of +3, it has 2 O at 1.35 to 1.60 Å and 1 Mo at 1.97 Å, where O had 1 Mo at 1.92 Å and 1 Zn at 2.09 Å (of which 1 Zn is now 3.42 Å away), and lies 1.6 Å off the site.", "At a charge of +1 it or the atoms near it can rearrange, but the best such structure that was found misses being stable by 0.24 eV where it comes nearest: it has 1 O at 1.54 Å, 1 Mo at 1.95 Å and 1 Zn at 2.14 Å, where O had 1 Mo at 1.92 Å and 1 Zn at 2.09 Å, and one O atom has moved 1.1 Å towards the defect's site.", "These energies put the crystal 3 meV per atom above its competing phases of other formulas, which is within the functional's error, so it is taken as level with them, which narrows the chemical potentials' range or fixes them.", "These further numbers aren't settled. The distortion that traps the hole costs 0.84 eV, so that its light would peak at 1.75 eV.", "The closed shell at a charge of +1 came out unstable beside a stable open one, from whose structure it wasn't started. So a lower form or spin of it may have been missed, and its energy and levels aren't settled. That charge may be the lowest in mid-gap, so the energy there isn't settled.", "These numbers aren't settled, and are only for information. The charges that came out stable are +3, +2 and −1. With the Fermi level at the valence-band top, the formation energy came out at 0.97 eV at a charge of +1. Counted from the valence-band top, the runs put the level (+2/−1) at 1.64 eV. In mid-gap the formation energy came out at 2.19 eV.", "With the Fermi level at the valence-band top, the formation energy is 2.96 eV at a charge of 0. By these runs that charge is never stable.", "N₂ and O₂ are taken as no richer than at 1000 K and 1 bar, and all else is at 0 K. With the Fermi level less than 0.70 eV above the valence-band top its energy is below zero, so it would form until it had pushed the Fermi level back."]}, "run_times": {"this_property": ["Our DFT code, r²SCAN single point (10 atoms, 4×4×4 k-mesh): 12 s on 4 vCPUs (AMD EPYC 7R43).", "Our DFT code, HSE06 single point with band energies (10 atoms, 4×4×4 k-mesh, bands at 4 k-points): 35 s on 16 vCPUs (AMD EPYC).", "Our DFT code, r²SCAN single point with band energies (10 atoms, 6×6×6 k-mesh, bands at 4 k-points): 8 s on 4 vCPUs (AMD EPYC).", "Our DFT code, r²SCAN DFPT Γ-point phonons, permittivity and Born charges with their ground state (10 atoms, 5×5×5 k-mesh, further k-points of its own for the field's response): 21 s on 16 vCPUs (AMD EPYC).", "pydefect, finite-size charge corrections, 26 runs: 2 to 4 s each on 4 vCPUs (AMD EPYC), summing to 64 s.", "Its runs, timed or not, include those on the perfect crystal, and any on an element, but not those behind its hull of competing phases."]}}